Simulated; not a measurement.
{"material": "Cmcm YGe(001) on P4₂/n Nb₃Si(100)", "family": "joints between two conductors", "design": {"substrate": "Nb3Si", "film": "YGe", "fit": 1}, "method": "One abrupt interface between two stoichiometric slabs in vacuum, at 0 K, with the film strained to the substrate. Indices are on the axes of each space group's standard setting. Each crystal was relaxed beforehand in r²SCAN+rVV10 in VASP. The learned potential PET-MAD ranked its faces and endings, and with D3 chose the arrangement, and but for magnetic metals and some other magnets set the film's thinning and inner displacements and each slab's far face, which DFT holds as they are. r²SCAN+rVV10 in our DFT code (PAW, 480 eV, dipole correction) relaxed up to 6 Å on each side of the interface, and the same atoms of each slab alone, for up to three pairs of endings. The values are those of the pair with the highest work of separation less the cost of its two cuts, which is the potential's less what the bare slabs gain in DFT.", "check_against_measurements": {"summary": "The works were compared with published values for 30 pairs. The 6 pairs of solid elements, whose values rest on estimated surface energies, were 0.27 J/m² off (root mean square), but the 24 of a metal on a carbide, nitride or boride, mostly measured as liquid drops and then raised by 28% (the median by which the solid metals' calculated surface energies exceed their liquids' measured surface tensions), were 1.3 J/m² too high on average, and their differences hardly beat predicting none (1.15 against 1.26 J/m²). The work functions of 41 faces, nearly all of elements, were 0.31 eV off, and 0.11 eV too low on average. Works between other compounds, and the distance, are unchecked. About a fifth of the library was added after this comparison: most of its magnets, ordered alloys and semimetals, every crystal of over 24 atoms, and those with Pr, Nd or a noble gas.", "properties": {"work of separation": {"bar": "missed, with an error in a change of 1.18 J/m², against a bar of 0.45 and 1.44 for predicting no change", "least_change_taken_as_resolved": "1.45 J/m²"}, "contact potential": {"bar": "missed, with an error in a change of 0.41 eV, against a bar of 0.30 and 0.82 for predicting no change", "least_change_taken_as_resolved": "0.45 eV"}}}, "warnings": ["Only those faces of Nb₃Si that have small cells were tried, so it may have one of lower energy.", "Nothing tests whether the two crystals would react, or whether this interface could be grown. Other faces, endings or oxygen contents can give very different values."], "caution": "Some of these results are doubtful; see the notes after them.", "substrate": {"formula": "Nb3Si", "space_group": "P4_2/n", "lattice_lengths_A": [10.206, 10.206, 5.192], "face": "(100)", "cells_in_the_ending": 1, "outer_planes_before_relaxing": "Nb₂, NbSi at 0.8 Å, NbSi at 1.2 Å, Nb₂ at 1.9 Å", "bare_work_function_eV": 3.65}, "film": {"formula": "YGe", "space_group": "Cmcm", "lattice_lengths_A": [4.276, 10.685, 3.942], "face": "(001)", "cells_in_the_ending": 1, "outer_planes_before_relaxing": "YGe, YGe at 2.0 Å", "note": "The lattice lengths are the unstrained crystal's, and the bare levels the strained film's.", "bare_work_function_eV": 3.05}, "fit": "5 cells of YGe(001) on 2 of Nb₃Si(100), with [010] along [001], in 106.0 Å² and 156 atoms; the film is strained by −2.8% and −4.5% in the plane and +3.3% along its normal", "values": {"work_of_separation_J_per_m2": 2.73, "shortest_distance_across_A": 2.54, "contact_potential_eV": -0.6}, "standard_errors": {}, "definitions": {"work_of_separation_J_per_m2": "The energy to part the interface into two relaxed slabs, with the film still strained.", "shortest_distance_across_A": "The shortest distance between an atom of the substrate and one of the film.", "contact_potential_eV": "The film's work function less the substrate's, on the bare faces that join."}, "search": ["the learned potential PET-MAD, with D3's dispersion, relaxed 48 placings of 3 pairs of endings, and has a work of separation of 2.94 J/m² for this one", "Nb₃Si ends, before relaxing and in one cell of its face, in Nb₂, NbSi at 0.8 Å, NbSi at 1.2 Å, Nb₂ at 1.9 Å", "YGe ends, before relaxing and in one cell of its face, in YGe, YGe at 2.0 Å"], "other_endings": ["in the same DFT with Nb₃Si ending in NbSi, Nb at 0.6 Å, Nb₂ at 1.2 Å, NbSi at 1.9 Å, which ranks 0.22 J/m² behind: contact potential −1.27 eV and work of separation 2.61 J/m² (its joined cell's furthest atom, of Si, moved 2.10 Å; less sure, for a rearranged joined cell)", "in the same DFT with Nb₃Si ending in Nb, Nb₂Si at 0.6 Å, Nb₂Si at 1.5 Å, Nb at 2.1 Å, which ranks 0.26 J/m² behind: contact potential −0.83 eV and work of separation 2.47 J/m² (its joined cell's furthest atom, of Ge, moved 1.60 Å; less sure, for a rearranged joined cell)"], "bonding": "shortest distance across 2.54 Å (Ge–Nb, the film's atom first); contacts within 1.17 times their covalent radii and 0.7 Å of both atoms' shortest: Ge–Nb 9.4 per nm² at 2.54–2.87 Å, Y–Si 5.7 per nm² at 2.79–3.39 Å, Y–Nb 10.4 per nm² at 3.05–3.59 Å", "structure": {"cell_A": [[-10.384, 0.0, 0.0], [-5.192, -10.206, 0.0], [0.0, 0.0, 40.32]], "symbols": "Nb Nb Si Nb Nb Si Nb Nb Nb Nb Si Nb Nb Si Nb Nb Nb Nb Si Nb Nb Si Nb Nb Nb Nb Si Nb Nb Si Nb Nb Nb Nb Si Nb Nb Si Nb Nb Nb Nb Si Nb Nb Si Nb Nb Nb Nb Si Nb Nb Si Nb Nb Nb Nb Si Nb Nb Si Nb Nb Nb Nb Si Nb Nb Si Nb Nb Nb Nb Si Nb Nb Si Nb Nb Nb Nb Si Nb Nb Si Nb Nb Nb Nb Si Nb Nb Si Nb Nb Y Ge Y Ge Y Ge Y Ge Y Ge Y Ge Y Ge Y Ge Y Ge Y Ge Y Ge Y Ge Y Ge Y Ge Y Ge Y Ge Y Ge Y Ge Y Ge Y Ge Y Ge Y Ge Y Ge Y Ge Y Ge Y Ge Y Ge Y Ge Y Ge Y Ge", "substrate_atoms": 96, "positions_from_the_learned_potential_A": [[-8.98, -5.08, 6.96], [-5.12, -2.48, 7.69], [-6.38, -4.98, 7.22], [-7.69, -7.84, 7.67], [-10.25, -7.06, 8.27], [-6.55, -0.22, 8.04], [-7.72, -2.99, 8.44], [-9.12, -0.08, 8.78], [-7.65, -5.95, 9.46], [-10.28, -4.24, 9.54], [-8.9, -8.13, 10.12], [-6.34, -8.75, 10.16], [-6.45, -1.46, 10.45], [-9.05, -2.09, 10.51], [-10.22, -6.14, 11.23], [-7.66, -4.19, 11.37], [-9.2, -10.07, 11.81], [-7.71, -7.28, 12.29], [-6.64, -9.92, 12.45], [-10.31, -3.16, 12.53], [-7.86, -1.94, 13.27], [-6.34, -5.39, 13.36], [-5.27, -8.03, 13.52], [-8.96, -5.27, 13.97], [-5.36, -0.86, 14.47], [-7.96, -9.22, 14.59], [-9.24, -3.0, 15.17], [-6.61, -3.61, 15.29], [-6.61, -6.59, 15.62], [-9.24, -7.2, 15.74], [-7.93, -0.96, 16.35], [-5.35, -9.34, 16.46], [-8.97, -4.95, 16.88], [-5.23, -2.16, 17.48], [-6.28, -4.75, 17.53], [-7.9, -8.35, 17.6], [-10.42, -7.21, 18.32], [-6.6, -0.14, 18.52], [-7.71, -2.83, 18.51], [-9.22, -0.17, 19.16], [-7.79, -5.97, 19.2], [-10.21, -4.04, 19.54], [-8.93, -8.12, 20.26], [-6.41, -8.76, 20.43], [-6.48, -1.41, 20.74], [-9.08, -2.12, 20.81], [-10.28, -6.13, 20.99], [-7.28, -3.93, 21.09], [-3.79, -5.08, 6.96], [-10.31, -2.48, 7.69], [-11.57, -4.98, 7.22], [-12.88, -7.84, 7.67], [-5.06, -7.06, 8.27], [-1.36, -0.22, 8.04], [-2.53, -2.99, 8.44], [-3.92, -0.08, 8.78], [-12.84, -5.95, 9.46], [-5.09, -4.24, 9.54], [-14.09, -8.13, 10.12], [-11.54, -8.75, 10.16], [-1.26, -1.46, 10.45], [-3.85, -2.09, 10.51], [-5.03, -6.14, 11.23], [-2.47, -4.19, 11.37], [-14.39, -10.07, 11.81], [-12.91, -7.28, 12.29], [-11.84, -9.92, 12.45], [-5.12, -3.16, 12.53], [-2.67, -1.94, 13.27], [-11.53, -5.39, 13.36], [-10.46, -8.03, 13.52], [-3.77, -5.27, 13.97], [-10.56, -0.86, 14.47], [-13.15, -9.22, 14.59], [-4.05, -3.0, 15.17], [-11.8, -3.61, 15.29], [-11.8, -6.59, 15.62], [-4.05, -7.2, 15.74], [-2.76, -0.97, 16.33], [-10.55, -9.37, 16.39], [-3.77, -4.96, 16.93], [-10.46, -2.16, 17.37], [-11.54, -4.87, 17.51], [-13.11, -8.24, 17.7], [-5.2, -7.1, 18.4], [-1.44, -0.29, 18.48], [-2.52, -2.94, 18.51], [-3.99, -0.12, 19.16], [-12.84, -5.98, 19.53], [-4.98, -4.5, 19.79], [-14.2, -8.13, 20.36], [-11.7, -8.71, 20.72], [-1.34, -1.55, 20.74], [-3.99, -2.26, 20.49], [-7.55, -6.44, 21.85], [-2.26, -4.12, 21.45], [-2.23, -4.36, 33.36], [-5.3, -4.36, 33.36], [-4.56, -6.4, 31.3], [-12.07, -6.4, 31.35], [-12.59, -4.36, 29.26], [-5.09, -4.36, 29.23], [-4.45, -6.46, 27.23], [-11.94, -6.4, 27.23], [-12.53, -4.4, 25.14], [-5.0, -4.44, 25.27], [-4.48, -6.38, 22.68], [-11.96, -6.4, 22.94], [-7.42, -2.32, 33.36], [-10.5, -2.32, 33.36], [-9.75, -4.36, 31.3], [-6.88, -4.36, 31.35], [-7.4, -2.32, 29.26], [-10.28, -2.32, 29.23], [-9.65, -4.35, 27.19], [-6.76, -4.36, 27.24], [-7.33, -2.24, 25.18], [-10.18, -2.22, 25.17], [-9.68, -4.15, 23.1], [-6.72, -4.45, 23.5], [-2.23, -0.27, 33.36], [-5.3, -0.28, 33.36], [-4.56, -2.32, 31.3], [-1.68, -2.32, 31.35], [-2.21, -0.27, 29.26], [-5.09, -0.27, 29.23], [-4.46, -2.31, 27.22], [-1.57, -2.32, 27.25], [-2.09, -0.23, 25.24], [-4.97, -0.28, 25.14], [-4.48, -2.43, 23.21], [-1.55, -2.25, 23.28], [-12.61, -8.44, 33.36], [-5.3, -8.44, 33.36], [-9.75, -0.28, 31.3], [-6.88, -0.27, 31.35], [-12.59, -8.44, 29.26], [-5.09, -8.44, 29.23], [-9.65, -0.22, 27.2], [-6.78, -0.25, 27.25], [-12.47, -8.41, 25.1], [-4.88, -8.39, 24.98], [-9.5, -0.13, 22.78], [-6.61, -0.19, 23.07], [-7.42, -6.4, 33.36], [-10.5, -6.4, 33.36], [-9.75, -8.44, 31.3], [-6.88, -8.44, 31.35], [-7.4, -6.4, 29.26], [-10.28, -6.4, 29.23], [-9.67, -8.44, 27.21], [-6.8, -8.46, 27.33], [-7.32, -6.54, 25.25], [-10.23, -6.37, 25.1], [-9.52, -8.51, 23.07], [-6.6, -8.54, 23.14]], "relaxed_positions_A": [[-8.98, -5.08, 6.96], [-5.12, -2.48, 7.69], [-6.38, -4.98, 7.22], [-7.69, -7.84, 7.67], [-10.25, -7.06, 8.27], [-6.55, -0.22, 8.04], [-7.72, -2.99, 8.44], [-9.12, -0.08, 8.78], [-7.65, -5.95, 9.46], [-10.28, -4.24, 9.54], [-8.9, -8.13, 10.12], [-6.34, -8.75, 10.16], [-6.45, -1.46, 10.45], [-9.05, -2.09, 10.51], [-10.22, -6.14, 11.23], [-7.66, -4.19, 11.37], [-9.2, -10.07, 11.81], [-7.71, -7.28, 12.29], [-6.64, -9.92, 12.45], [-10.31, -3.16, 12.53], [-7.86, -1.94, 13.27], [-6.34, -5.39, 13.36], [-5.27, -8.03, 13.52], [-8.96, -5.27, 13.97], [-5.36, -0.86, 14.47], [-7.96, -9.22, 14.59], [-9.24, -3.0, 15.17], [-6.61, -3.61, 15.29], [-6.61, -6.59, 15.62], [-9.24, -7.2, 15.74], [-7.92, -0.98, 16.36], [-5.36, -9.35, 16.47], [-8.9, -4.98, 16.92], [-5.18, -2.16, 17.53], [-6.24, -4.75, 17.56], [-7.91, -8.37, 17.59], [-10.41, -7.21, 18.32], [-6.59, -0.14, 18.49], [-7.69, -2.8, 18.51], [-9.18, -0.12, 19.14], [-7.79, -5.97, 19.23], [-10.17, -4.12, 19.6], [-8.92, -8.13, 20.29], [-6.38, -8.77, 20.46], [-6.51, -1.3, 20.76], [-9.1, -2.08, 20.81], [-10.37, -6.21, 21.04], [-7.21, -3.82, 21.1], [-3.79, -5.08, 6.96], [-10.31, -2.48, 7.69], [-11.57, -4.98, 7.22], [-12.88, -7.84, 7.67], [-5.06, -7.06, 8.27], [-1.36, -0.22, 8.04], [-2.53, -2.99, 8.44], [-3.92, -0.08, 8.78], [-12.84, -5.95, 9.46], [-5.09, -4.24, 9.54], [-14.09, -8.13, 10.12], [-11.54, -8.75, 10.16], [-1.26, -1.46, 10.45], [-3.85, -2.09, 10.51], [-5.03, -6.14, 11.23], [-2.47, -4.19, 11.37], [-14.39, -10.07, 11.81], [-12.91, -7.28, 12.29], [-11.84, -9.92, 12.45], [-5.12, -3.16, 12.53], [-2.67, -1.94, 13.27], [-11.53, -5.39, 13.36], [-10.46, -8.03, 13.52], [-3.77, -5.27, 13.97], [-10.56, -0.86, 14.47], [-13.15, -9.22, 14.59], [-4.05, -3.0, 15.17], [-11.8, -3.61, 15.29], [-11.8, -6.59, 15.62], [-4.05, -7.2, 15.74], [-2.74, -0.98, 16.34], [-10.55, -9.37, 16.39], [-3.74, -4.97, 16.94], [-10.41, -2.14, 17.41], [-11.48, -4.85, 17.51], [-13.09, -8.25, 17.67], [-5.2, -7.15, 18.36], [-1.44, -0.29, 18.5], [-2.47, -2.94, 18.54], [-3.99, -0.13, 19.18], [-12.82, -5.96, 19.5], [-4.9, -4.66, 19.83], [-14.19, -8.05, 20.38], [-11.68, -8.73, 20.7], [-1.34, -1.5, 20.79], [-4.05, -2.33, 20.45], [-7.58, -6.4, 21.81], [-2.22, -4.1, 21.46], [-2.23, -4.3, 33.42], [-5.31, -4.3, 33.42], [-4.56, -6.34, 31.36], [-12.07, -6.34, 31.4], [-12.6, -4.3, 29.32], [-5.09, -4.3, 29.28], [-4.5, -6.38, 27.29], [-12.01, -6.34, 27.28], [-12.54, -4.3, 25.23], [-5.01, -4.37, 25.28], [-4.47, -6.31, 22.79], [-11.95, -6.3, 23.11], [-7.42, -2.26, 33.42], [-10.5, -2.26, 33.42], [-9.75, -4.3, 31.36], [-6.88, -4.3, 31.4], [-7.4, -2.26, 29.32], [-10.28, -2.26, 29.28], [-9.69, -4.29, 27.26], [-6.81, -4.3, 27.28], [-7.35, -2.18, 25.2], [-10.2, -2.17, 25.2], [-9.68, -4.13, 23.16], [-6.75, -4.43, 23.52], [-2.23, -0.22, 33.42], [-5.31, -0.22, 33.42], [-4.56, -2.26, 31.36], [-1.69, -2.26, 31.4], [-2.21, -0.22, 29.32], [-5.09, -0.22, 29.28], [-4.51, -2.25, 27.27], [-1.65, -2.26, 27.31], [-2.11, -0.18, 25.27], [-4.97, -0.22, 25.18], [-4.5, -2.36, 23.21], [-1.57, -2.21, 23.31], [-12.61, -8.38, 33.42], [-5.31, -8.38, 33.42], [-9.75, -0.22, 31.36], [-6.88, -0.21, 31.4], [-12.6, -8.38, 29.32], [-5.09, -8.38, 29.28], [-9.69, -0.18, 27.26], [-6.86, -0.2, 27.3], [-12.5, -8.37, 25.18], [-4.92, -8.35, 25.06], [-9.51, -0.11, 22.85], [-6.62, -0.09, 23.1], [-7.42, -6.34, 33.42], [-10.5, -6.34, 33.42], [-9.75, -8.38, 31.36], [-6.88, -8.38, 31.4], [-7.4, -6.34, 29.32], [-10.28, -6.34, 29.28], [-9.7, -8.39, 27.27], [-6.86, -8.4, 27.37], [-7.34, -6.47, 25.29], [-10.27, -6.3, 25.19], [-9.54, -8.41, 23.16], [-6.59, -8.46, 23.17]], "largest_force_eV_per_A": 0.027}, "notes_on_the_results": {"warnings": ["The joined cell has rearranged, moving an atom of Nb in Nb₃Si by 2.6 Å, and another search could end elsewhere."]}, "run_times": ["structure search with the learned potential PET-MAD and D3 (156 atoms): 370 s on 16 vCPUs (AMD EPYC).", "r²SCAN+rVV10 relaxation of a slab in our DFT code, 7 runs (60 to 156 atoms): 121 to 999 s each on 16 vCPUs (AMD EPYC, Intel Xeon).", "r²SCAN+rVV10 single point of a slab in our DFT code, 3 runs (156 atoms): 215 to 440 s each on 60 vCPUs (AMD EPYC, Intel Xeon).", "r²SCAN+rVV10 single point of a slab in our DFT code, 4 runs (60 to 96 atoms): 78 to 143 s each on 16 vCPUs (AMD EPYC, Intel Xeon)."]}